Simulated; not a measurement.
{"material": "CuZn(110) on Mo-ended Mo₂B(001) (CuAl₂ structure)", "family": "metal films on borides", "design": {"metal": "CuZn(110)", "substrate": "Mo2B(001):Mo"}, "interface": "CuZn(110) on Mo-ended Mo₂B(001) (CuAl₂ structure)", "metal_structure": "caesium chloride", "model": "A clean film on a clean face, at 0 K. It is strained to a common cell with at least six of its atoms to a layer, and never to a smaller one or a multiple of that, even where the two lattices match, so it usually meets the face at many different sites. The work of adhesion is the work to part them, or twice the metal's surface energy if that is less. The contact angle follows from it by the Young–Dupré equation.", "method": "r²SCAN+rVV10 with PAW at 450 eV, in the DFT code. The learned potential PET-MAD searched for the face's reconstruction and the film's placing, and DFT relaxed the lowest that it found, with the ceramic's lower half held and the film's outer layers rigid. There is no dipole correction. Each material's crystal and surface energy, and an insulator's band edges, were calculated once beforehand, and aren't among this design's timed runs.", "check_against_measurements": {"summary": "The work of adhesion was compared with published wetting, mostly read at second hand (Samsonov 1973, Passerone 2006 and 2007, and others). Nearly all is of liquid drops, whose works were divided by 0.78, the median ratio of the liquids' measured tensions to the calculated surface energies. On 18 pairs, changes were 1.21 J/m² off, against 1.36 for predicting none. All 18 were calculated to wet fully, though 13 were measured at over 90°, perhaps on oxidised faces. Each value is then twice the metal's surface energy, whatever the substrate. With one disputed pair, Cu on TiB₂, the method is no better than predicting no change. The height is unchecked. Those pairs are all on TiB₂, ZrB₂ and HfB₂, so the other borides are unchecked, as are films of Sb, Bi and compounds.", "properties": {"work of adhesion": {"bar": "missed, with an error in a change of 1.21 J/m² where at most 0.45 was allowed, and 55% of signs right where 80% were needed", "least_change_taken_as_resolved": "1.3 J/m²"}}}, "warnings": ["This face's ending names its highest atoms, or an ionic crystal's highest cation, which needn't make up its whole outer plane.", "The film is perfectly ordered, and none of its elements is let gather at a face. Its contact angle is only formal."], "work_of_adhesion_J_per_m2": 3.23, "work_to_part_J_per_m2": 3.74, "work_to_part_before_sides_relax_J_per_m2": 4.02, "work_to_part_by_PET_MAD_J_per_m2": 3.14, "given_back_as_sides_relax_J_per_m2": {"film": 0.15, "ceramic": 0.13}, "contact_angle_degrees": 0, "metal_surface_energy_J_per_m2": 1.61, "ceramic_surface_energy_mean_of_both_faces_J_per_m2": 3.36, "first_layer_above_highest_ceramic_atom_angstrom": 2.22, "first_layer_to_nearest_ceramic_atom": {"Cu–Mo": {"least_angstrom": 2.55, "mean_angstrom": 2.58, "film_atoms": 8, "film_atoms_near_the_least": 8, "near_means_within_angstrom": 0.35}, "Cu–B": {"least_angstrom": 3.85, "mean_angstrom": 3.91, "film_atoms": 8, "film_atoms_near_the_least": 8, "near_means_within_angstrom": 0.35}, "Zn–Mo": {"least_angstrom": 2.66, "mean_angstrom": 2.69, "film_atoms": 8, "film_atoms_near_the_least": 8, "near_means_within_angstrom": 0.35}, "Zn–B": {"least_angstrom": 3.21, "mean_angstrom": 3.68, "film_atoms": 8, "film_atoms_near_the_least": 4, "near_means_within_angstrom": 0.35}}, "in_the_top_angstrom_of_a_cell_of_the_bare_face": "4 Mo and 1 B", "area_angstrom2": 91.7, "film_principal_strains": [0.0091, -0.0486], "angle_as_laid_between_film_shortest_in_plane_bond_and_face_shortest_repeat_degrees": 33.7, "k_mesh": [5, 2, 1], "crystals": ["Mo₂B is indexed in I4/mcm, with a = 5.530 Å, c = 4.740 Å, as DFT relaxed it. It started from the Crystallography Open Database's entry 1511240, which PET-MAD relaxed first.", "CuZn is indexed in Pm-3m, with a = 2.906 Å, as DFT relaxed it. It started from the Crystallography Open Database's entry 9008814, which PET-MAD relaxed first."], "structure_relaxed_by_PET_MAD": {"cell_angstrom": [[5.53, 0.0, 0.0], [0.0, 16.59, 0.0], [0.0, 0.0, 27.413]], "elements": ["Mo", "Mo", "Mo", "Mo", "Mo", "Mo", "Mo", "Mo", "Mo", "Mo", "Mo", "Mo", "B", "B", "B", "B", "B", "B", "Mo", "Mo", "Mo", "Mo", "Mo", "Mo", "Mo", "Mo", "Mo", "Mo", "Mo", "Mo", "B", "B", "B", "B", "B", "B", "Mo", "Mo", "Mo", "Mo", "Mo", "Mo", "Mo", "Mo", "Mo", "Mo", "Mo", "Mo", "B", "B", "B", "B", "B", "B", "Mo", "Mo", "Mo", "Mo", "Mo", "Mo", "Mo", "Mo", "Mo", "Mo", "Mo", "Mo", "B", "B", "B", "B", "B", "B", "Zn", "Zn", "Zn", "Zn", "Zn", "Zn", "Zn", "Zn", "Cu", "Cu", "Cu", "Cu", "Cu", "Cu", "Cu", "Cu", "Zn", "Zn", "Zn", "Zn", "Zn", "Zn", "Zn", "Zn", "Cu", "Cu", "Cu", "Cu", "Cu", "Cu", "Cu", "Cu", "Zn", "Zn", "Zn", "Zn", "Zn", "Zn", "Zn", "Zn", "Cu", "Cu", "Cu", "Cu", "Cu", "Cu", "Cu", "Cu", "Zn", "Zn", "Zn", "Zn", "Zn", "Zn", "Zn", "Zn", "Cu", "Cu", "Cu", "Cu", "Cu", "Cu", "Cu", "Cu"], "positions_angstrom": [[3.822, 15.64, 13.29], [3.559, 4.586, 13.343], [3.798, 10.008, 13.279], [1.035, 14.86, 13.289], [0.89, 3.672, 13.331], [1.065, 9.263, 13.283], [1.888, 11.976, 13.333], [1.715, 0.975, 13.28], [1.734, 6.568, 13.287], [4.714, 12.903, 13.344], [4.484, 1.731, 13.276], [4.462, 7.362, 13.289], [2.826, 13.803, 12.248], [2.723, 2.771, 12.152], [2.758, 8.291, 12.07], [5.536, -0.002, 12.109], [5.463, 5.507, 12.278], [5.571, 11.071, 12.202], [0.992, 12.887, 10.981], [0.906, 1.836, 10.951], [0.905, 7.336, 10.954], [3.752, 12.01, 10.985], [3.683, 0.941, 10.945], [3.69, 6.446, 10.959], [4.611, 14.75, 10.959], [4.552, 3.722, 10.984], [4.62, 9.248, 10.946], [1.85, 15.635, 10.955], [1.766, 4.598, 10.981], [1.848, 10.14, 10.953], [2.783, 13.818, 9.73], [2.749, 2.777, 9.773], [2.765, 8.291, 9.8], [0.002, -0.006, 9.768], [-0.016, 5.523, 9.708], [0.016, 11.072, 9.74], [3.703, 15.653, 8.545], [3.703, 4.593, 8.545], [3.703, 10.123, 8.545], [0.938, 14.763, 8.545], [0.938, 3.702, 8.545], [0.938, 9.233, 8.545], [1.828, 11.998, 8.545], [1.828, 0.938, 8.545], [1.828, 6.468, 8.545], [4.593, 12.888, 8.545], [4.593, 1.828, 8.545], [4.593, 7.358, 8.545], [0.0, 16.59, 7.391], [0.0, 5.53, 7.391], [0.0, 11.06, 7.391], [2.765, 13.825, 7.383], [2.765, 2.765, 7.383], [2.765, 8.295, 7.383], [0.929, 12.898, 6.202], [0.929, 1.838, 6.202], [0.929, 7.368, 6.202], [3.692, 11.989, 6.202], [3.692, 0.929, 6.202], [3.692, 6.459, 6.202], [4.601, 14.752, 6.202], [4.601, 3.692, 6.202], [4.601, 9.222, 6.202], [1.838, 15.661, 6.202], [1.838, 4.601, 6.202], [1.838, 10.131, 6.202], [2.765, 13.825, 5.5], [2.765, 2.765, 5.5], [2.765, 8.295, 5.5], [0.0, 16.59, 5.506], [0.0, 5.53, 5.506], [0.0, 11.06, 5.506], [5.228, 14.624, 15.559], [5.508, 10.544, 15.402], [5.549, 6.116, 15.428], [5.82, 18.608, 15.545], [8.272, 14.399, 15.432], [8.002, 10.321, 15.549], [8.592, 6.317, 15.554], [8.316, 18.856, 15.395], [6.977, 16.421, 15.628], [6.638, 12.668, 15.681], [6.846, 8.128, 15.631], [7.167, 4.374, 15.692], [4.06, 16.813, 15.63], [3.872, 12.276, 15.682], [4.222, 8.509, 15.639], [4.434, 3.986, 15.678], [5.528, 16.646, 17.71], [5.427, 12.501, 17.767], [5.533, 8.354, 17.772], [5.617, 4.21, 17.773], [8.286, 16.653, 17.769], [8.197, 12.499, 17.766], [8.288, 8.354, 17.717], [8.394, 4.203, 17.767], [6.861, 14.571, 17.63], [6.839, 10.425, 17.729], [6.962, 6.276, 17.627], [6.975, 18.723, 17.731], [4.072, 14.575, 17.741], [4.102, 10.411, 17.625], [4.214, 6.285, 17.737], [4.194, 18.707, 17.624], [5.525, 14.712, 19.858], [5.525, 10.564, 19.858], [5.525, 6.417, 19.858], [5.525, 18.859, 19.858], [8.29, 14.712, 19.858], [8.29, 10.564, 19.858], [8.29, 6.417, 19.858], [8.29, 18.859, 19.858], [6.908, 16.786, 19.858], [6.908, 12.638, 19.858], [6.908, 8.49, 19.858], [6.908, 4.343, 19.858], [4.143, 16.786, 19.858], [4.143, 12.638, 19.858], [4.143, 8.49, 19.858], [4.143, 4.343, 19.858], [5.525, 16.786, 21.913], [5.525, 12.638, 21.913], [5.525, 8.49, 21.913], [5.525, 4.343, 21.913], [8.29, 16.786, 21.913], [8.29, 12.638, 21.913], [8.29, 8.49, 21.913], [8.29, 4.343, 21.913], [6.908, 14.712, 21.913], [6.908, 10.564, 21.913], [6.908, 6.417, 21.913], [6.908, 18.859, 21.913], [4.143, 14.712, 21.913], [4.143, 10.564, 21.913], [4.143, 6.417, 21.913], [4.143, 18.859, 21.913]]}, "structure_relaxed_by_DFT": {"cell_angstrom": [[5.53, 0.0, 0.0], [0.0, 16.59, 0.0], [0.0, 0.0, 27.413]], "elements": ["Mo", "Mo", "Mo", "Mo", "Mo", "Mo", "Mo", "Mo", "Mo", "Mo", "Mo", "Mo", "B", "B", "B", "B", "B", "B", "Mo", "Mo", "Mo", "Mo", "Mo", "Mo", "Mo", "Mo", "Mo", "Mo", "Mo", "Mo", "B", "B", "B", "B", "B", "B", "Mo", "Mo", "Mo", "Mo", "Mo", "Mo", "Mo", "Mo", "Mo", "Mo", "Mo", "Mo", "B", "B", "B", "B", "B", "B", "Mo", "Mo", "Mo", "Mo", "Mo", "Mo", "Mo", "Mo", "Mo", "Mo", "Mo", "Mo", "B", "B", "B", "B", "B", "B", "Zn", "Zn", "Zn", "Zn", "Zn", "Zn", "Zn", "Zn", "Cu", "Cu", "Cu", "Cu", "Cu", "Cu", "Cu", "Cu", "Zn", "Zn", "Zn", "Zn", "Zn", "Zn", "Zn", "Zn", "Cu", "Cu", "Cu", "Cu", "Cu", "Cu", "Cu", "Cu", "Zn", "Zn", "Zn", "Zn", "Zn", "Zn", "Zn", "Zn", "Cu", "Cu", "Cu", "Cu", "Cu", "Cu", "Cu", "Cu", "Zn", "Zn", "Zn", "Zn", "Zn", "Zn", "Zn", "Zn", "Cu", "Cu", "Cu", "Cu", "Cu", "Cu", "Cu", "Cu"], "positions_angstrom": [[3.86, 15.671, 13.234], [3.487, 4.597, 13.312], [3.832, 10.031, 13.227], [1.06, 14.852, 13.236], [0.806, 3.661, 13.298], [1.088, 9.227, 13.227], [1.985, 11.971, 13.303], [1.701, 0.948, 13.223], [1.706, 6.554, 13.233], [4.783, 12.913, 13.31], [4.444, 1.741, 13.227], [4.43, 7.385, 13.235], [2.866, 13.802, 12.21], [2.679, 2.784, 12.125], [2.76, 8.294, 11.936], [5.539, 0.003, 11.967], [5.422, 5.501, 12.237], [5.623, 11.082, 12.183], [1.023, 12.889, 10.961], [0.904, 1.852, 10.907], [0.888, 7.318, 10.916], [3.784, 12.005, 10.966], [3.666, 0.962, 10.906], [3.684, 6.433, 10.916], [4.618, 14.734, 10.915], [4.521, 3.717, 10.964], [4.637, 9.268, 10.91], [1.871, 15.618, 10.916], [1.738, 4.602, 10.957], [1.854, 10.154, 10.91], [2.79, 13.808, 9.723], [2.742, 2.787, 9.757], [2.763, 8.291, 9.843], [0.003, -0.006, 9.821], [-0.024, 5.514, 9.705], [0.023, 11.083, 9.727], [3.703, 15.653, 8.545], [3.703, 4.593, 8.545], [3.703, 10.123, 8.545], [0.938, 14.763, 8.545], [0.938, 3.702, 8.545], [0.938, 9.233, 8.545], [1.828, 11.998, 8.545], [1.828, 0.938, 8.545], [1.828, 6.468, 8.545], [4.593, 12.888, 8.545], [4.593, 1.828, 8.545], [4.593, 7.358, 8.545], [0.0, 16.59, 7.391], [0.0, 5.53, 7.391], [0.0, 11.06, 7.391], [2.765, 13.825, 7.383], [2.765, 2.765, 7.383], [2.765, 8.295, 7.383], [0.929, 12.898, 6.202], [0.929, 1.838, 6.202], [0.929, 7.368, 6.202], [3.692, 11.989, 6.202], [3.692, 0.929, 6.202], [3.692, 6.459, 6.202], [4.601, 14.752, 6.202], [4.601, 3.692, 6.202], [4.601, 9.222, 6.202], [1.838, 15.661, 6.202], [1.838, 4.601, 6.202], [1.838, 10.131, 6.202], [2.765, 13.825, 5.5], [2.765, 2.765, 5.5], [2.765, 8.295, 5.5], [0.0, 16.59, 5.506], [0.0, 5.53, 5.506], [0.0, 11.06, 5.506], [5.267, 14.583, 15.532], [5.528, 10.507, 15.365], [5.532, 6.145, 15.381], [5.779, 18.638, 15.518], [8.288, 14.432, 15.382], [8.041, 10.346, 15.524], [8.556, 6.283, 15.531], [8.293, 18.812, 15.372], [6.941, 16.444, 15.586], [6.697, 12.631, 15.627], [6.887, 8.147, 15.591], [7.114, 4.34, 15.632], [4.097, 16.784, 15.591], [3.925, 12.303, 15.631], [4.19, 8.487, 15.594], [4.375, 4.012, 15.63], [5.527, 16.618, 17.687], [5.445, 12.477, 17.711], [5.531, 8.322, 17.709], [5.612, 4.169, 17.718], [8.291, 16.617, 17.708], [8.209, 12.464, 17.715], [8.295, 8.324, 17.691], [8.377, 4.18, 17.71], [6.873, 14.545, 17.562], [6.838, 10.39, 17.671], [6.95, 6.25, 17.562], [6.982, 18.684, 17.668], [4.071, 14.54, 17.678], [4.114, 10.386, 17.559], [4.22, 6.245, 17.677], [4.179, 18.68, 17.558], [5.528, 14.729, 19.786], [5.528, 10.582, 19.786], [5.528, 6.434, 19.786], [5.528, 18.877, 19.786], [8.294, 14.729, 19.786], [8.294, 10.582, 19.786], [8.294, 6.434, 19.786], [8.294, 18.877, 19.786], [6.911, 16.803, 19.786], [6.911, 12.655, 19.786], [6.911, 8.508, 19.786], [6.911, 4.36, 19.786], [4.146, 16.803, 19.786], [4.146, 12.655, 19.786], [4.146, 8.508, 19.786], [4.146, 4.36, 19.786], [5.528, 16.803, 21.842], [5.528, 12.655, 21.842], [5.528, 8.508, 21.842], [5.528, 4.36, 21.842], [8.294, 16.803, 21.842], [8.294, 12.655, 21.842], [8.294, 8.508, 21.842], [8.294, 4.36, 21.842], [6.911, 14.729, 21.842], [6.911, 10.582, 21.842], [6.911, 6.434, 21.842], [6.911, 18.877, 21.842], [4.146, 14.729, 21.842], [4.146, 10.582, 21.842], [4.146, 6.434, 21.842], [4.146, 18.877, 21.842]]}, "work_of_adhesion_is_capped": "The calculated work to part is larger than the metal's own work of cohesion, so the work of adhesion is the latter. The work to part is the interface's, and a margin of under about 0.1 J/m² doesn't settle which would break first.", "run_times": ["search of a film's placings with PET-MAD (136 atoms): 92 s on 16 vCPUs (Intel Xeon).", "r²SCAN+rVV10 relaxation of a slab, 5 runs (64 to 136 atoms): 110 to 803 s each on 16 vCPUs (AMD EPYC, Intel Xeon)."]}